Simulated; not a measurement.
{"step": "CCHCCHC* → CCHC* + CHC*", "face": "TiSi(210)", "about": "Part of a network of reactions for the thermal atomic layer deposition of TiSi on itself. The slab was cut from the crystal at rev-vdW-DF2's lattice (a = 6.520, b = 3.632, c = 4.994 Å), and is 8.2 Å thick, with its lowest 56% of atoms held and Si outermost. In rev-vdW-DF2 it had the lowest surface energy of 38 endings of 9 low-index faces that aren't polar, each in its smallest cell, at chemical potentials midway between those of the film's equilibria with its two neighbouring solids. In rev-vdW-DF2's tests of this slab with Cl, CO and an adatom, a finer k-mesh than the energies' moved an energy of adsorption by up to 0.005 eV (0.3%), a wider cell (where the site was the same) by 0.006 eV (0.4%), and more held layers by 0.03 eV (1.6%), where the percentages are of those energies' mean size.", "method": "Plane-wave PAW DFT in our DFT code. rev-vdW-DF2 made the structures and vibrations, from starts that learned potentials proposed, and r²SCAN+rVV10, optB88-vdW and RPBE are single points on those structures. optB88-vdW is close kin to rev-vdW-DF2, so their agreement shows little, and RPBE has no dispersion, so it binds large fragments too weakly. A star marks what is adsorbed. Each fragment is alone in its cell on a clean face, where a film that grows is crowded and rough. Energies are electronic, with no zero-point energy unless they say so. The slab is Ti32Si32, with its lowest 36 atoms held, in a cell of 0.97 nm² by 25 Å, with a dipole correction. Its k-mesh is 2×2 shifted for structures and 3×3 shifted for energies, which are extrapolated from a Gaussian smearing of 0.2 eV. Each energy had a search for lower electronic states. rev-vdW-DF2's also tested for a magnet, and the other methods have spin only where it found one. Wavenumbers are with the slab held still, so by the reduced mass the stretch of a bond to one of its atoms is too low, by up to about half where that atom is much the lighter. Reactants and products are each at their lowest found, and apart, from runs that aren't among those timed here. Atoms count as bonded within 1.22 times the sum of their covalent radii plus 0.1 Å, and hollows of different stacking aren't told apart.", "search": "The learned potential PET-MAD began 18 scans and 40 guesses with the bonds half made, and refined the lowest, which it also tried at 24 other places. Another learned potential climbed from 32 copies of the lowest tops. DFT tried 4 of the lowest paths, and a lower one may exist. Moves between sites and conformers are taken to be faster than the step. One calculator jumped between all these structures, which is the likely cause of any warning on its trajectory's energy.", "known_errors": ["Against 15 barriers of small molecules on Ru, Rh, Ir and NiAl, derived from measurements (three are those of functionals that match molecular beams, one of them RPBE), the mean absolute error was 0.41 eV (46% of the mean size) in rev-vdW-DF2, 0.50 (55%) in r²SCAN+rVV10, 0.35 (39%) in optB88-vdW and 0.16 (18%) in RPBE. On average rev-vdW-DF2 put the 7 from the gas 0.56 eV (77%) too low, the 5 splittings on the surface 0.29 eV (31%) too low and the 3 recombinations 0.28 eV (22%) too high. In rev-vdW-DF2, 29 differences between them of over 0.2 eV (0.87 on average) were 58% off, and 86% had the right sign. So rev-vdW-DF2 missed our pass mark (0.2 eV and 25%, with differences under 50% off and 85% right in sign). RPBE met it. Trends between faces are barely tested. No measured case had a halogen, a precursor or a large ligand, or was on Mo or a silicide.", "A random 162 steps were searched again on PET-MAD alone, about three times as hard and from another seed. In rev-vdW-DF2 its top was over 0.1 eV lower (about 14% of a typical barrier) in 24, and that much higher in 11. Only 10 of the lower ones were converged saddles that lead to the products, and those were at most 0.5 eV lower.", "As a test of the program alone, VASP made r²SCAN+rVV10 single points on the same structures for 1099 steps of smaller fragments without spin. Its barriers differed from our DFT code's by a mean 0.004 eV (0.6% of their mean size), and by at most 0.03."], "outcome": "The top is a saddle that was converged on DFT's forces, with a negative curvature along its mode. DFT relaxations from its two sides gave the structures before and after it. Those could stop at 0.05 eV/Å, so either may be a shelf and no true minimum.", "top_above_the_reactants_eV": {"rev-vdW-DF2": 1.29, "r²SCAN+rVV10": 1.31, "optB88-vdW": 1.28, "RPBE": 1.3, "range": "0.03 eV, 2% of their mean size (0.03 eV without RPBE)"}, "reaction_energy_eV": {"rev-vdW-DF2": 0.41, "r²SCAN+rVV10": 0.38, "optB88-vdW": 0.41, "RPBE": 0.44, "range": "0.06 eV, 15% of their mean size (0.03 eV without RPBE)", "signs": "agree"}, "rates": {"about": "By transition-state theory, at kT/h over the highest in free energy of the top and the two sides, with no tunnelling, diffusion or count of equivalent paths. Where two fragments meet, a constant is per site, and is to be multiplied by both coverages. The adsorbate's atoms vibrate harmonically on a rigid slab, with imaginary modes and those under 50 cm⁻¹ raised to that, which understates the entropy of what is loosely bound.", "°C": [200, 300, 400], "forward": {"rev-vdW-DF2_zero_point_change_to_the_top_eV": -0.08, "rev-vdW-DF2_prefactor_over_the_top_at_300_°C_per_s": "8.1e+12", "log10_rate_constant_per_s": {"rev-vdW-DF2": [0.0, 2.3, 3.9], "r²SCAN+rVV10": [-0.3, 2.1, 3.8], "optB88-vdW": [0.1, 2.4, 4.0], "RPBE": [-0.1, 2.2, 3.9], "range": [0.4, 0.3, 0.2], "range_without_RPBE": [0.4, 0.3, 0.2]}}, "backward": {"rev-vdW-DF2_zero_point_change_to_the_top_eV": -0.01, "rev-vdW-DF2_prefactor_over_the_top_at_300_°C_per_s": "5.5e+12", "log10_rate_constant_per_s": {"rev-vdW-DF2": [3.5, 5.1, 6.3], "r²SCAN+rVV10": [3.0, 4.7, 5.9], "optB88-vdW": [3.6, 5.2, 6.3], "RPBE": [3.7, 5.3, 6.4], "range": [0.7, 0.6, 0.5], "range_without_RPBE": [0.6, 0.5, 0.4]}}}, "in_rev-vdW-DF2": {"apart": {"CCHCCHC*": "C to 1 Si and 2 Ti (×2); C to 1 Ti (×2); C to 2 Ti", "CHC*": "C to 1 Si and 2 Ti (×2)", "CCHC*": "C to 1 Si and 2 Ti (×2); C to 1 Ti"}, "along_the_path": {"before": {"eV_against_the_top_on_the_structures_mesh": -1.25, "parting_C2–C4_Å": 1.44, "bonded": "C to 1 Si and 2 Ti (×3); C to 1 Ti (×2)"}, "top": {"eV_against_the_top_on_the_structures_mesh": 0.0, "parting_C2–C4_Å": 2.22, "bonded": "C to 1 Si and 2 Ti (×3); C to 1 Si and 1 Ti; C to 1 Ti"}, "after": {"eV_against_the_top_on_the_structures_mesh": -0.03, "parting_C2–C4_Å": 2.52, "bonded": "C to 1 Si and 2 Ti (×3); C to 1 Si and 1 Ti; C to 1 Ti"}}, "at_the_top": {"bonds_to_the_slab_Å": {"C1–Ti(s)": [2.01, 2.27], "C1–Si(s)": [2.1], "C2–Si(s)": [1.96], "C2–Ti(s)": [2.4], "C4–Ti(s)": [1.99, 2.24], "C4–Si(s)": [2.27], "C5–Ti(s)": [2.31], "C7–Si(s)": [1.89], "C7–Ti(s)": [2.02, 2.21]}, "own_bonds_Å": {"C1–C2": 1.34, "C2–H3": 1.09, "C4–C5": 1.41, "C5–H6": 1.1, "C5–C7": 1.42}, "bader_charge_e": -3.47, "bader_charges_e": {"C1": -0.8, "C2": -0.65, "H3": 0.11, "C4": -0.81, "C5": -0.09, "H6": 0.05, "C7": -1.29}, "work_function_eV": {"clean": 4.59, "with_it": 4.27}, "d_band_centre_of_the_bonded_atoms_when_clean_eV": 1.05, "largest_move_of_a_slab_atom_Å": 0.22, "wavenumbers_cm-1": "155i 232 306 316 349 382 415 439 457 475 494 634 709 799 875 1155 1211 1301 1406 2986 3109", "structure_Å": "C1 0.00 0.00 0.79; C2 -0.45 1.00 1.57; H3 -0.61 1.18 2.63; C4 -2.09 2.26 0.79; C5 -1.95 3.52 1.42; H6 -1.28 3.64 2.28; C7 -2.58 4.62 0.77; Ti(s) 0.94 -0.77 -0.82; Ti(s) -1.91 0.60 -0.29; Si(s) 0.37 1.93 0.06; Si(s) -3.71 2.49 -0.78; Ti(s) -1.36 3.66 -0.81; Ti(s) -4.20 4.95 -0.40; Si(s) -2.02 6.30 0.13"}}, "run_times": ["a search for a fragment's poses with the learned potential PET-MAD (71 atoms): 488 s on 16 vCPUs (AMD EPYC).", "a search for a step's saddles with the learned potential PET-MAD (71 atoms): 1,348 s on 16 vCPUs (Intel Xeon).", "rev-vdW-DF2 search for a saddle and its ends in our DFT code, with the learned potential PET-MAD choosing the steps, 2 runs (71 atoms): 311 to 396 s each on 16 vCPUs (AMD EPYC).", "rev-vdW-DF2 relaxation of a slab in our DFT code (64 atoms): 52 s on 16 vCPUs (Intel Xeon).", "rev-vdW-DF2 single point on a slab in our DFT code, with a search for lower electronic states, 3 runs (64 to 71 atoms): 60 to 252 s each on 16 vCPUs (AMD EPYC, Intel Xeon).", "r²SCAN+rVV10 single point on a slab in our DFT code, with a search for lower electronic states, 2 runs (64 to 71 atoms): 139 to 346 s each on 16 vCPUs (AMD EPYC, Intel Xeon).", "optB88-vdW single point on a slab in our DFT code, with a search for lower electronic states, 2 runs (64 to 71 atoms): 48 to 72 s each on 16 vCPUs (AMD EPYC, Intel Xeon).", "RPBE single point on a slab in our DFT code, with a search for lower electronic states, 2 runs (64 to 71 atoms): 28 to 32 s each on 16 vCPUs (AMD EPYC, Intel Xeon).", "searches for saddles and their ends with a learned potential, and not DFT (71 atoms): 25 s on one shared H100.", "rev-vdW-DF2 force constants of an adsorbate by finite differences in our DFT code, 2 runs (71 atoms): 544 to 750 s each on 16 vCPUs (Intel Xeon)."]}